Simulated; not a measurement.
{"formula": "Fe(N2H5)2(SO4)2", "space_group": "P-1", "property": "dielectric response", "method": {"name": "r²SCAN+U+rVV10 (U = 2.5 eV on Fe) finite displacements for the vibrations and the Born charges, by forces and Berry phases, and HSE06 perturbation theory for the electronic permittivity, at 0 K, in its magnetic order", "program": "dft", "known_error": "In our tests of this method on magnetic insulators in which HSE06 gave a value, most of them with a U, the electronic permittivity was typically 5% from the measured one (12 crystals, whose mean errors reached 10%), and the static one typically 7% (15, many measured at room temperature, whose mean errors reached 21%), but no tested crystal was molecular or hydrogen-bonded or was made of layers or chains."}, "notes": ["Perturbation theory here doesn't take r²SCAN with spin, so the electronic permittivity is HSE06's, on the same structure.", "Harmonic stretches of bonds to H lie several per cent above the real ones.", "Any group that turns in the real crystal, and would add to the static permittivity, is held here in one orientation.", "The indices and the reflectance, at normal incidence, hold well below the gap and above the vibrations, and the polarisability is by Clausius and Mossotti's relation. A single permittivity is a mean over directions, and the single index and the reflectance follow from the mean electronic permittivity. The principal indices are listed lowest first, and the birefringence is their spread.", "Tensors have x along a and y in the plane of a and b, and a Born tensor is that of the atom at its site's listed position, with a row for each direction of the field. An element's sites are numbered in the structure's order.", "The listed frequencies are harmonic, at Γ and transverse, with each degenerate set given once. Stability away from Γ wasn't calculated.", "The remaining notes are on the crystal's structure and ground state.", "In our tests on oxides, the gap in r²SCAN with a U missed measured ones by 0.5 eV on average, and was about as often too wide as too narrow.", "r²SCAN+U+rVV10 can choose the wrong magnetic order, or give one to a crystal that really has none."], "structure": {"cell": {"a": 5.353, "b": 5.735, "c": 7.339, "alpha": 93.1, "beta": 105.19, "gamma": 99.14}, "sites": [["Fe", "1a", 0, 0, 0], ["N", "2i", 0.0661, 0.8288, 0.2617], ["N", "2i", 0.2573, 0.6737, 0.2873], ["H", "2i", 0.1053, 0.274, 0.7304], ["H", "2i", 0.1271, 0.9434, 0.3826], ["H", "2i", 0.2064, 0.5451, 0.1752], ["H", "2i", 0.2751, 0.5969, 0.4144], ["H", "2i", 0.4351, 0.7776, 0.2903], ["S", "2i", 0.3656, 0.7455, 0.7799], ["O", "2i", 0.178, 0.7244, 0.8984], ["O", "2i", 0.3052, 0.5267, 0.6477], ["O", "2i", 0.3411, 0.9534, 0.6708], ["O", "2i", 0.3618, 0.2338, 0.095]], "relaxed_in": "r²SCAN+U+rVV10 (U = 2.5 eV on Fe)", "starting_structure": "a measured one from the Crystallography Open Database"}, "values": {"static_permittivity": 5.95, "electronic_permittivity": 2.55, "ionic_permittivity": 3.4, "refractive_index": 1.6, "principal_refractive_indices": [1.582, 1.594, 1.612], "birefringence": 0.03, "reflectance_below_the_gap": 0.053, "electronic_polarisability_Å3_per_formula_unit": 17.4, "static_permittivity_tensor": [[6.16, 0.36, -0.35], [0.36, 5.98, -0.45], [-0.35, -0.45, 5.7]], "electronic_permittivity_tensor": [[2.6, 0.01, 0.01], [0.01, 2.52, -0.02], [0.01, -0.02, 2.52]], "born_charges_e": [{"site": "Fe", "mean": 2.26, "tensor": [[2.78, 0.13, 0.18], [0.17, 2.06, 0.04], [0.22, 0.43, 1.94]]}, {"site": "N1", "mean": -0.48, "tensor": [[-0.39, -0.29, 0.03], [-0.3, -0.44, 0.12], [0.04, 0.04, -0.6]]}, {"site": "N2", "mean": -0.45, "tensor": [[-0.24, -0.14, -0.03], [-0.29, -0.52, 0.07], [0.07, 0.16, -0.58]]}, {"site": "H1", "mean": 0.48, "tensor": [[0.52, 0.25, 0.02], [0.32, 0.62, -0.06], [-0.01, -0.06, 0.3]]}, {"site": "H2", "mean": 0.35, "tensor": [[0.26, 0.02, 0.02], [0.01, 0.28, -0.06], [0.04, 0.04, 0.51]]}, {"site": "H3", "mean": 0.47, "tensor": [[0.43, -0.02, -0.1], [-0.02, 0.57, 0.12], [-0.04, 0.07, 0.41]]}, {"site": "H4", "mean": 0.56, "tensor": [[0.22, 0.08, -0.05], [0.05, 0.29, -0.18], [-0.13, -0.3, 1.17]]}, {"site": "H5", "mean": 0.57, "tensor": [[0.61, 0.36, 0.01], [0.4, 0.83, 0.02], [-0.03, -0.01, 0.27]]}, {"site": "S", "mean": 3.57, "tensor": [[3.77, 0.14, 0.06], [-0.04, 3.39, 0.2], [-0.07, 0.04, 3.54]]}, {"site": "O1", "mean": -1.54, "tensor": [[-2.12, 0, 0.76], [-0.02, -1.1, -0.06], [0.71, -0.06, -1.39]]}, {"site": "O2", "mean": -1.59, "tensor": [[-1.1, -0.1, 0.08], [0.02, -1.86, -0.48], [0.14, -0.49, -1.81]]}, {"site": "O3", "mean": -1.48, "tensor": [[-1.07, -0.13, -0.06], [-0.02, -1.97, 0.46], [-0.05, 0.54, -1.41]]}, {"site": "O4", "mean": -1.6, "tensor": [[-2.27, -0.24, -0.83], [-0.19, -1.13, -0.18], [-0.76, -0.19, -1.39]]}], "infrared_active_frequencies_cm-1": [106, 136, 151, 163, 206, 218, 220, 237, 255, 306, 386, 399, 458, 476, 569, 592, 615, 636, 986, 1014, 1059, 1072, 1090, 1121, 1189, 1347, 1455, 1532, 1619, 1659, 1678, 3087, 3190, 3332, 3413, 3456], "permittivity_that_each_adds": [0.09, 0.08, 0.18, 0.5, 0.33, 0.2, 0.33, 0.29, 0.36, 0.26, 0.05, 0.01, 0.0, 0.01, 0.07, 0.06, 0.01, 0.03, 0.0, 0.03, 0.15, 0.13, 0.13, 0.01, 0.0, 0.0, 0.0, 0.01, 0.0, 0.0, 0.01, 0.02, 0.02, 0.01, 0.0, 0.0], "other_optical_frequencies_cm-1": [70, 95, 118, 128, 171, 187, 209, 234, 241, 285, 367, 391, 439, 459, 568, 600, 611, 635, 986, 1013, 1038, 1075, 1113, 1163, 1180, 1340, 1458, 1538, 1612, 1662, 1677, 3066, 3185, 3332, 3416, 3452], "highest_polar_longitudinal_frequency_cm-1": 3468}, "ground_state": {"method": "r²SCAN+U+rVV10", "program": "dft", "energy_above_hull_meV_per_atom": 88, "magnetic_order": "antiferromagnetic"}, "notes_on_the_results": {"notes": ["Of the 3.40 that the ions add to the mean permittivity, 0.50 comes from the vibration at 163 cm⁻¹ (kinetic energy 47% O, 26% Fe and 15% N), 0.36 from that at 255 cm⁻¹ (40% N, 32% O, 11% H and 10% Fe) and 0.33 from that at 220 cm⁻¹ (49% Fe, 24% O, 15% H and 10% N). The lowest vibration that adds 0.1 or more is at 151 cm⁻¹ (44% O and 39% Fe), and adds 0.18. The polar vibrations' mean frequency, weighted by what each adds and taken over inverse squares, is 226 cm⁻¹. That leaves out those under 136 cm⁻¹, which together add only 0.09.", "The lowest optical vibration's kinetic energy is 65% O, 17% S and 14% N, and the highest one's 93% H.", "The structure's symmetry forbids piezoelectricity.", "For comparison, the crystal was relaxed again and calculated wholly in PBEsol, with a U of 3.5 eV on Fe, without dispersion forces. Its volume there is 4.0% larger. Its gap on the k-mesh is then 3.50 eV. That gives a mean electronic permittivity of 2.70 and a static one of 6.32, with the lowest vibration at 69 cm⁻¹. That relaxation, and any run in PBEsol with phonons or Berry phases, count in this record's times, but not in its values."]}, "run_times": {"this_property": ["r²SCAN+U+rVV10 finite-difference Γ-point phonons with their ground state (50 atoms, 24 k-points, spin-polarised): 20 min on 16 vCPUs (AMD EPYC).", "r²SCAN+U+rVV10 single point with Berry-phase polarisation, 76 runs (50 atoms, 36 k-points, spin-polarised): 14 s to 1.7 min each on 16 vCPUs, summing to 54 min.", "HSE06 single point (50 atoms, 8 k-points, spin-polarised): 6.0 min on 16 vCPUs (AMD EPYC).", "HSE06 DFPT permittivity and Born charges with their ground state (50 atoms, 8 k-points, further k-points of its own for the field's response, spin-polarised): 6.3 min on 32 vCPUs (Intel Xeon).", "PBEsol+U single point, 2 runs (50 atoms, 24 k-points, spin-polarised): 11 to 13 s each on 16 vCPUs (AMD EPYC).", "PBEsol+U search for the lowest filling of the orbitals (50 atoms, 8 k-points, spin-polarised, light settings): 29 s on 4 vCPUs (AMD EPYC).", "PBEsol+U relaxation, 2 runs (50 atoms, spin-polarised): 38 s (96 k-points, 2 steps) and 62 s (24 k-points, 13 steps) on 16 vCPUs (AMD EPYC).", "PBEsol+U single point with band energies, 2 runs (50 atoms, 96 k-points, spin-polarised): 28 s (bands at 29 k-points) and 66 s (bands at 117 k-points) on 16 vCPUs (AMD EPYC).", "PBEsol+U DFPT Γ-point phonons, permittivity and Born charges with their ground state (50 atoms, 24 k-points, spin-polarised): 95 min on 16 vCPUs (AMD EPYC).", "Together these used 51 vCPU-hours."]}}